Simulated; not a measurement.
{"formula": "Ti6RhIr5", "space_group": "C2/m", "property": "magnetic moments under pressure", "method": {"name": "r²SCAN, from cells of slightly less and more volume with the shape and atoms relaxed, at 0 K", "program": "dft", "known_error": "In our tests of r²SCAN on three strongly magnetic metals, the net moment's fall with pressure was within 12% of the measured one in two of them, but three times too small in YFe₂, and in 29 crystals whose d ln m/d ln V was 1 or more, another meta-GGA found no magnetic order in half, and typically differed by a factor of two in the rest."}, "notes": ["The values leave out spin–orbit coupling."], "caution": "Some of these results are doubtful; see the notes after them.", "values": {"log_moment_slope_with_log_volume": null, "hydrostatic_bulk_modulus_GPa": null}, "structure": {"cell": {"a": 13.621, "b": 5.87, "c": 4.523, "beta": 100.34}, "sites": [["Ti", "4g", 0, 0.2509, 0], ["Ti", "8j", 0.1637, 0.2503, 0.6897], ["Rh", "2c", 0, 0, 0.5], ["Ir", "2d", 0, 0.5, 0.5], ["Ir", "4i", 0.1713, 0, 0.1957], ["Ir", "4i", 0.3275, 0, 0.8001]], "relaxed_in": "r²SCAN", "starting_structure": "a calculated one from the Alexandria database"}, "ground_state": {"method": "r²SCAN", "program": "dft", "energy_above_hull_meV_per_atom": 15, "magnetic_order": "antiferromagnetic", "kind_of_order_is_decided_in_this_method": false}, "notes_on_the_results": {"notes": ["Under pressure the cell's shape doesn't follow smoothly, so the numbers that follow may be far off, and don't count as results. With 2% less and more volume (steps of 0.02 in ln V), and the shape and atoms relaxed, in the same magnetic order, the pressure changes by +5.01 and −4.59 GPa, which is a bulk modulus of 240 GPa. Each 1% of volume changes a by 0.43%, b by 0.25% and c by 0.34%, and the angles too. The integral of the spin density's size, which is 0.07 μB per atom, changes by +24.68% when squeezed and by −5.16% when stretched. Those make no single slope, as where the spin state changes. The squeezed side alone gives a d ln m/d ln V of −12.34 and the stretched side −2.58, and neither counts as a result.", "Its elastic constants didn't settle whether the structure is mechanically stable, and these results are for it with its symmetry kept.", "The remaining notes are on the crystal's structure and ground state.", "The magnetic order is undecided, since the lowest states are too close to rank with confidence. Only some starts reach its moments, and DFT often gives such a metal moments that the real one lacks, so this one's may not be real."]}, "run_times": {"this_property": ["r²SCAN relaxation in a fixed cell, 10 runs (24 atoms, 288 k-points, spin-polarised): from 78 s (3 steps) to 6.5 min (6 steps) on 16 vCPUs, summing to 43 min."]}}